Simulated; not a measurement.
{"subject": "Diffusion of Zn in place of Si, with one Si vacancy, along the Σ5 (310)[001] symmetric tilt boundary of CoSi2 (fluorite)", "series": ["Vacancies, alone or with a guest, diffusing along the Σ5 (310)[001] symmetric tilt boundary of CoSi2 (fluorite), in which the moving element changes", "Diffusion of Zn in place of Si, with one Si vacancy, along grain boundaries of CoSi2 (fluorite), in which the boundary changes"], "method": "Plane-wave PAW r²SCAN, at a cutoff of 510 eV, with no spin–orbit coupling, zero-point energy, tunnelling or entropy. The periodic cell has 174 sites and one defect, 8.4 Å from its images. Its size is fixed, as are the atoms at its second boundary, 12.4 Å away. The perfect crystal's cell has 96 sites, and meshes that are about as dense. A learned potential proposed the defect's forms and the hops between them, some of several atoms at once, within about 4.5 Å of the boundary. An optimiser of ours then relaxed on r²SCAN's forces the forms that might be lowest, and the forms and saddles of the lowest routes, aiming at 0.03 eV/Å, on 4 k-points and with a Gaussian smearing of 0.25 eV. Those runs had no spin. It passed by those of the host's hops that the potential, corrected by the case's DFT results, put about 0.3 eV or more under their route's top. For some lesser hop it found only a path that stays under the route's top, and no saddle. Hops in which atoms pass from site to site in a ring round the cell, or that take an antisite about half its width from the rest of the defect, were left out. Each relaxed hop was traced from end to end, in steps that move no atom by more than about 1 Å, so a short one may have no points but its ends and its top. No frequencies were calculated. Each energy is a single point on 26 k-points, with a search for lower electronic states, extrapolated from a smearing of 0.15 eV. There the program solves a few k-points and interpolates to the rest, and the search's trials take a coarser mesh. The other methods are such single points on r²SCAN's deciding structures, on 26 k-points, scaled to their own volume of CoSi2: PBEsol (390 eV, lengths × 0.9993) and RPBE (390 eV, lengths × 1.0144). Lengths, charges and moments are r²SCAN's. A route is a chain of hops that carries Zn on without end, at least partly along the named direction, and its migration barrier is its highest point over that defect's lowest form. A guest and its vacancy or extra atom travel together, within about half the cell's width, so routes on which they part are left out. The perfect crystal's search was also given the hops of a route that a separate search of ours had found. Of the host's atoms only Si was sent from site to site, so forms and routes with antisites weren't sought, though any that turned up count. They could raise or lower the barrier. Each migration barrier counts from the lowest state in its own cell, so where the boundary binds the mover it can have a higher one than the crystal and still carry more.", "known_errors": "In random cases without a gap, a second search, twice as hard and on another potential, changed the easiest direction's value by 0.03 eV on average (2% of the mean value), and by over 0.1 eV in 4 of 32, and the other direction's by 0.02 eV on average (1% of the mean value), and by over 0.1 eV in 3 of 32. In tests, mostly of metals' grain boundaries, a new search in a cell of about twice the area changed the easiest direction's value by 0.15 eV on average (8% of the mean value), and by over 0.1 eV in 7 of 12, and the other direction's by 0.13 eV on average (6% of the mean value), and by over 0.1 eV in 3 of 11. One ordered boundary or interface at 0 K isn't a real one, which is more disordered and has many routes. ", "lab_check": "Too few measurements could be compared to pass or fail our migration barriers in conducting compounds. The mean error of r²SCAN was 1.56 eV for 3 loosely measured activation energies of guests in films of TiN (205% of their size, with all of ours too high). Such measurements disagree widely, and a film may have open gaps between its grains.", "clean_boundary": {"method": "r²SCAN", "crystal": "fluorite", "sigma": 5, "disorientation_deg": 36.87, "energy_J_m2": 1.29, "excess_volume_A": 0.22, "roomiest_hole_radius_A": 2.49, "roomiest_hole_radius_in_the_bulk_A": 2.3, "repeat_in_coincidence_cells": 2, "found_by": "A search of 6,984 trials on interatomic potentials, ranked by the learned PET-MAD, varied the grains' slide, the boundary's number of atoms and its repeat, at the crystal's composition. r²SCAN relaxed the lowest candidates, and this is the lowest of those that ended soundly, or the simplest that ties with it. Another form lies within 3% of its energy."}, "doubts": ["At the boundary a lone Si vacancy's lowest form has antisites in r²SCAN. Those weren't sought systematically beside the guest, so the pair may be only metastable, and its values don't compare with that vacancy's.", "Some of these results are doubtful; see the notes after them."], "in_the_perfect_crystal": [{"defect": "Zn in place of Si, with one Si vacancy", "searched": {"PET-MAD": {"starts": 109, "forms": 21, "paths": 90}, "r²SCAN": {"forms": 8, "paths": 6, "further_tops_looked_at": 4}}, "forms": [{"form": "A", "Zn": {"neighbours_A": {"Co": [2.41, 2.41, 2.42, 2.51], "Si": [2.56, 2.56, 2.57, 2.75, 2.75, 2.75]}, "next_atom_beyond_those_A": 3.64, "Voronoi_volume_A3": 14.3, "from_the_nearest_Si_site_A": 0.18, "Bader_charge_e": 0.36}, "emptiest_Si_site_before_it_was_emptied": {"neighbours_A": {"Co": [2.3, 2.3, 2.3, 2.3], "Si": [2.66, 2.66, 2.66, 2.66, 2.66, 2.66]}, "next_atom_beyond_those_A": 3.76, "Voronoi_volume_A3": 13.5}, "nearest_atom_to_that_site_now_A": 1.92, "Zn_to_that_A": 4.42, "over_the_lowest_form_eV": {"r²SCAN": 0.0}}, {"form": "B", "Zn": {"neighbours_A": {"Co": [2.37, 2.38, 2.38, 2.41], "Si": [2.59, 2.66, 2.66, 2.69, 2.69, 2.69]}, "next_atom_beyond_those_A": 3.72, "Voronoi_volume_A3": 14.1, "from_the_nearest_Si_site_A": 0.03, "Bader_charge_e": 0.35}, "emptiest_Si_site_before_it_was_emptied": {"neighbours_A": {"Co": [2.3, 2.3, 2.3, 2.3], "Si": [2.66, 2.66, 2.66, 2.66, 2.66, 2.66]}, "next_atom_beyond_those_A": 3.76, "Voronoi_volume_A3": 13.5}, "nearest_atom_to_that_site_now_A": 2.07, "Zn_to_that_A": 3.73, "over_the_lowest_form_eV": {"r²SCAN": 0.06}}, {"form": "C", "Zn": {"neighbours_A": {"Co": [2.36, 2.36, 2.37, 2.37], "Si": [2.66, 2.67, 2.67, 2.67, 2.67]}, "next_atom_beyond_those_A": 3.72, "Voronoi_volume_A3": 14.9, "from_the_nearest_Si_site_A": 0.01, "Bader_charge_e": 0.31}, "emptiest_Si_site_before_it_was_emptied": {"neighbours_A": {"Co": [2.3, 2.3, 2.3, 2.3], "Si": [2.66, 2.66, 2.66, 2.66, 2.66, 2.66]}, "next_atom_beyond_those_A": 3.76, "Voronoi_volume_A3": 13.5}, "nearest_atom_to_that_site_now_A": 2.15, "Zn_to_that_A": 2.65, "over_the_lowest_form_eV": {"r²SCAN": 0.09}}, {"form": "D", "Zn": {"neighbours_A": {"Co": [2.37, 2.38, 2.38, 2.38], "Si": [2.66, 2.66, 2.66, 2.67, 2.67, 2.68]}, "next_atom_beyond_those_A": 3.77, "Voronoi_volume_A3": 14.1, "from_the_nearest_Si_site_A": 0.0, "Bader_charge_e": 0.35}, "emptiest_Si_site_before_it_was_emptied": {"neighbours_A": {"Co": [2.3, 2.3, 2.3, 2.3], "Si": [2.66, 2.66, 2.66, 2.66, 2.66, 2.66]}, "next_atom_beyond_those_A": 3.76, "Voronoi_volume_A3": 13.5}, "nearest_atom_to_that_site_now_A": 2.15, "Zn_to_that_A": 4.61, "over_the_lowest_form_eV": {"r²SCAN": 0.1}}, {"form": "E", "Zn": {"neighbours_A": {"Co": [2.43, 2.43, 2.44], "Si": [2.52, 2.52, 2.54, 2.81, 2.81, 2.82]}, "next_atom_beyond_those_A": 3.52, "Voronoi_volume_A3": 15.6, "from_the_nearest_Si_site_A": 0.26, "Bader_charge_e": 0.3}, "emptiest_Si_site_before_it_was_emptied": {"neighbours_A": {"Co": [2.3, 2.3, 2.3, 2.3], "Si": [2.66, 2.66, 2.66, 2.66, 2.66, 2.66]}, "next_atom_beyond_those_A": 3.76, "Voronoi_volume_A3": 13.5}, "nearest_atom_to_that_site_now_A": 2.11, "Zn_to_that_A": 4.34, "host_atoms_well_off_their_sites": 1, "over_the_lowest_form_eV": {"r²SCAN": 0.3}}, {"form": "F", "Zn": {"neighbours_A": {"Co": [2.24, 2.24, 2.68, 2.68], "Si": [2.64, 2.64, 2.64, 2.65]}, "next_atom_beyond_those_A": 3.28, "Voronoi_volume_A3": 15.8, "from_the_nearest_Si_site_A": 1.51, "Bader_charge_e": 0.36}, "emptiest_Si_site_before_it_was_emptied": {"neighbours_A": {"Co": [2.3, 2.3, 2.3, 2.3], "Si": [2.66, 2.66, 2.66, 2.66, 2.66, 2.66]}, "next_atom_beyond_those_A": 3.76, "Voronoi_volume_A3": 13.5}, "nearest_atom_to_that_site_now_A": 1.52, "Zn_to_that_A": 1.52, "over_the_lowest_form_eV": {"r²SCAN": 0.93}}], "main_hops": [{"hop": 1, "between_forms": ["F", "C"], "atoms_that_move_A": [["Zn", 1.51]], "Zn_at_the_top": {"neighbours_A": {"Co": [2.24, 2.24, 2.68, 2.68], "Si": [2.64, 2.64, 2.64, 2.65]}, "next_atom_beyond_those_A": 3.28, "Voronoi_volume_A3": 15.8, "Bader_charge_e": 0.36}, "top": "Its higher end, as no barrier was found between the two.", "top_over_its_two_ends_eV": {"r²SCAN": [0.0, 0.85]}, "top_over_the_lowest_form_eV": {"r²SCAN": 0.93}}, {"hop": 2, "between_forms": ["A", "E"], "atoms_that_move_A": [["Co", 2.45]], "Co_at_the_top": {"neighbours_A": {"Si": [2.16, 2.16, 2.19]}, "next_atom_beyond_those_A": 2.73, "Voronoi_volume_A3": 14.8, "Bader_charge_e": -0.39, "moment_muB": 1.16}, "top_over_its_two_ends_eV": {"r²SCAN": [1.43, 1.13]}, "top_over_the_lowest_form_eV": {"r²SCAN": 1.43}}], "lowest_route_in_any_direction": {"hops_in_a_repeat": 28, "repeat_A": 3.76, "highest_hop": 2, "migration_barrier_eV": {"r²SCAN": 1.43, "PBEsol": 1.4, "RPBE": 1.27}}}], "at_the_boundary": [{"defect": "Zn in place of Si, with one Si vacancy", "searched": {"PET-MAD": {"starts": 692, "forms": 381, "paths": 618}, "r²SCAN": {"forms": 55, "paths": 43, "further_tops_looked_at": 15}}, "forms": [{"form": "A", "Zn": {"height_A": 1.38, "neighbours_A": {"Co": [2.49, 2.6, 2.68, 2.76, 2.89], "Si": [2.72, 2.74, 2.76, 2.77, 2.98]}, "next_atom_beyond_those_A": 3.34, "Voronoi_volume_A3": 17.4, "from_the_nearest_Si_site_A": 0.78, "Bader_charge_e": 0.39}, "emptiest_Si_site_before_it_was_emptied": {"height_A": 0.02, "neighbours_A": {"Co": [2.24, 2.26, 2.27], "Si": [2.42, 2.46, 2.46, 2.66]}, "next_atom_beyond_those_A": 2.93, "Voronoi_volume_A3": 13.5}, "nearest_atom_to_that_site_now_A": 1.76, "Zn_to_that_A": 1.76, "host_atoms_well_off_their_sites": 1, "over_the_lowest_form_eV": {"r²SCAN": 0.0}}, {"form": "B", "Zn": {"height_A": 0.02, "neighbours_A": {"Co": [2.38, 2.4, 2.51, 2.51], "Si": [2.55, 2.58, 2.81, 2.82, 2.98]}, "next_atom_beyond_those_A": 3.37, "Voronoi_volume_A3": 16.4, "from_the_nearest_Si_site_A": 0.13, "Bader_charge_e": 0.32, "moment_muB": 0.0}, "emptiest_Si_site_before_it_was_emptied": {"height_A": 0.02, "neighbours_A": {"Co": [2.24, 2.26, 2.27], "Si": [2.42, 2.46, 2.46, 2.66]}, "next_atom_beyond_those_A": 2.93, "Voronoi_volume_A3": 13.5}, "nearest_atom_to_that_site_now_A": 2.18, "Zn_to_that_A": 2.54, "over_the_lowest_form_eV": {"r²SCAN": 0.08}}, {"form": "C", "Zn": {"height_A": 0.01, "neighbours_A": {"Co": [2.38, 2.4, 2.5, 2.5], "Si": [2.55, 2.56, 2.84, 2.92, 2.96]}, "next_atom_beyond_those_A": 3.3, "Voronoi_volume_A3": 16.3, "from_the_nearest_Si_site_A": 0.09, "Bader_charge_e": 0.31}, "emptiest_Si_site_before_it_was_emptied": {"height_A": 0.02, "neighbours_A": {"Co": [2.24, 2.26, 2.27], "Si": [2.42, 2.46, 2.46, 2.66]}, "next_atom_beyond_those_A": 2.93, "Voronoi_volume_A3": 13.5}, "nearest_atom_to_that_site_now_A": 2.2, "Zn_to_that_A": 2.44, "over_the_lowest_form_eV": {"r²SCAN": 0.09}}, {"form": "D", "Zn": {"height_A": 1.33, "neighbours_A": {"Co": [2.43, 2.45, 2.63, 2.69], "Si": [2.62, 2.63, 2.68, 2.94]}, "next_atom_beyond_those_A": 3.15, "Voronoi_volume_A3": 17.5, "from_the_nearest_Si_site_A": 0.72, "Bader_charge_e": 0.39, "moment_muB": -0.0}, "emptiest_Si_site_before_it_was_emptied": {"height_A": 0.01, "neighbours_A": {"Co": [2.25, 2.26, 2.31, 2.32], "Si": [2.42, 2.43, 2.67]}, "next_atom_beyond_those_A": 3.09, "Voronoi_volume_A3": 13.7}, "nearest_atom_to_that_site_now_A": 1.75, "Zn_to_that_A": 1.75, "over_the_lowest_form_eV": {"r²SCAN": 1.08}}, {"form": "E", "Zn": {"height_A": 0.02, "neighbours_A": {"Co": [2.42, 2.43, 2.5, 2.55], "Si": [2.49, 2.52, 2.53]}, "next_atom_beyond_those_A": 2.9, "Voronoi_volume_A3": 14.7, "from_the_nearest_Si_site_A": 0.39, "Bader_charge_e": 0.32}, "emptiest_Si_site_before_it_was_emptied": {"height_A": 1.95, "neighbours_A": {"Co": [2.29, 2.31, 2.38], "Si": [2.39, 2.55, 2.63, 2.64, 2.8, 2.82]}, "next_atom_beyond_those_A": 3.36, "Voronoi_volume_A3": 14.4}, "nearest_atom_to_that_site_now_A": 2.19, "Zn_to_that_A": 3.16, "over_the_lowest_form_eV": {"r²SCAN": 1.17}}, {"form": "F", "Zn": {"height_A": 0.02, "neighbours_A": {"Co": [2.38, 2.46, 2.48], "Si": [2.55, 2.56, 2.58, 2.62, 2.84]}, "next_atom_beyond_those_A": 3.06, "Voronoi_volume_A3": 14.7, "from_the_nearest_Si_site_A": 0.35, "Bader_charge_e": 0.37}, "emptiest_Si_site_before_it_was_emptied": {"height_A": 1.23, "neighbours_A": {"Co": [2.22, 2.29, 2.37], "Si": [2.41, 2.53, 2.54, 2.58, 2.62, 2.8]}, "next_atom_beyond_those_A": 3.51, "Voronoi_volume_A3": 13.5}, "nearest_atom_to_that_site_now_A": 2.17, "Zn_to_that_A": 4.09, "over_the_lowest_form_eV": {"r²SCAN": 1.25}}, {"form": "G", "Zn": {"height_A": 0.24, "neighbours_A": {"Si": [2.42, 2.54, 2.61, 2.63, 2.72, 2.74, 2.78, 2.96], "Co": [2.43, 2.61, 2.65, 2.68, 2.69]}, "next_atom_beyond_those_A": 3.24, "Voronoi_volume_A3": 13.2, "from_the_nearest_Si_site_A": 2.32, "Bader_charge_e": 0.43}, "emptiest_Si_site_before_it_was_emptied": {"height_A": 0.02, "neighbours_A": {"Co": [2.24, 2.26, 2.27], "Si": [2.42, 2.46, 2.46, 2.66]}, "next_atom_beyond_those_A": 2.93, "Voronoi_volume_A3": 13.5}, "nearest_atom_to_that_site_now_A": 2.19, "Zn_to_that_A": 2.64, "over_the_lowest_form_eV": {"r²SCAN": 1.57}}], "main_hops": [{"hop": 1, "between_forms": ["one that isn't listed", "one that isn't listed"], "atoms_that_move_A": [["Si", 3.21]], "Si_at_the_top": {"height_A": 0.38, "neighbours_A": {"Co": [2.14], "Si": [2.33]}, "next_atom_beyond_those_A": 2.59, "Voronoi_volume_A3": 16.9, "Bader_charge_e": 0.01}, "top_over_the_lowest_form_eV": {"r²SCAN": 2.02}}, {"hop": 2, "between_forms": ["one that isn't listed", "D"], "atoms_that_move_A": [["Si", 2.37], ["Zn", 1.58]], "Zn_at_the_top": {"height_A": 0.63, "neighbours_A": {"Co": [2.43, 2.47, 2.6, 2.7, 2.93], "Si": [2.58, 2.7, 2.7, 2.82, 2.93]}, "next_atom_beyond_those_A": 3.07, "Voronoi_volume_A3": 15.8, "Bader_charge_e": 0.42, "moment_muB": -0.0}, "top_over_the_lowest_form_eV": {"r²SCAN": 2.03}}, {"hop": 3, "between_forms": ["one that isn't listed", "one that isn't listed"], "atoms_that_move_A": [["Si", 2.22], ["Zn", 2.2]], "Zn_at_the_top": {"height_A": 0.3, "neighbours_A": {"Co": [2.4, 2.44, 2.48], "Si": [2.56, 2.62, 2.65, 2.71, 2.87]}, "next_atom_beyond_those_A": 3.13, "Voronoi_volume_A3": 15.4, "Bader_charge_e": 0.34}, "top_over_the_lowest_form_eV": {"r²SCAN": 2.04}}, {"hop": 4, "between_forms": ["D", "E"], "atoms_that_move_A": [["Si", 2.5], ["Zn", 1.92]], "Zn_at_the_top": {"height_A": 0.41, "neighbours_A": {"Co": [2.38, 2.45, 2.51, 2.58], "Si": [2.55, 2.64, 2.74, 2.84]}, "next_atom_beyond_those_A": 3.36, "Voronoi_volume_A3": 16.5, "Bader_charge_e": 0.36}, "top_over_its_two_ends_eV": {"r²SCAN": [0.98, 0.88]}, "top_over_the_lowest_form_eV": {"r²SCAN": 2.06}}, {"hop": 5, "between_forms": ["one that isn't listed", "one that isn't listed"], "atoms_that_move_A": [["Si", 2.46], ["Si", 0.93]], "Si_at_the_top": {"height_A": 1.66, "neighbours_A": {"Co": [2.1, 2.14]}, "next_atom_beyond_those_A": 2.65, "Voronoi_volume_A3": 16.3, "Bader_charge_e": 0.63}, "top_over_the_lowest_form_eV": {"r²SCAN": 2.22}}, {"hop": 6, "between_forms": ["one that isn't listed", "one that isn't listed"], "atoms_that_move_A": [["Si", 2.21]], "Si_at_the_top": {"height_A": 1.36, "neighbours_A": {"Co": [2.2, 2.24]}, "next_atom_beyond_those_A": 2.66, "Voronoi_volume_A3": 15.9, "Bader_charge_e": 0.4}, "top_over_the_lowest_form_eV": {"r²SCAN": 2.23}}, {"hop": 7, "between_forms": ["G", "F"], "atoms_that_move_A": [["Zn", 2.99]], "Zn_at_the_top": {"height_A": 0.12, "neighbours_A": {"Si": [2.25, 2.31], "Co": [2.28, 2.3, 2.33]}, "next_atom_beyond_those_A": 2.85, "Voronoi_volume_A3": 15.7, "Bader_charge_e": 0.15}, "top_over_its_two_ends_eV": {"r²SCAN": [0.66, 0.98]}, "top_over_the_lowest_form_eV": {"r²SCAN": 2.23}}, {"hop": 8, "between_forms": ["one that isn't listed", "one that isn't listed"], "atoms_that_move_A": [["Si", 2.15]], "Si_at_the_top": {"height_A": 0.07, "neighbours_A": {"Co": [2.14, 2.17]}, "next_atom_beyond_those_A": 2.74, "Voronoi_volume_A3": 15.9, "Bader_charge_e": 0.64}, "top_over_the_lowest_form_eV": {"r²SCAN": 2.25}}], "lowest_route_along_[001]": {"hops_in_a_repeat": 24, "repeat_A": {"[001]": 10.63, "[1-30]": 0.0}, "highest_hop": 4, "migration_barrier_eV": {"r²SCAN": 2.06, "PBEsol": 1.98, "RPBE": 1.79}}, "lowest_route_along_[1-30]": {"hops_in_a_repeat": 24, "repeat_A": {"[001]": 0.0, "[1-30]": 8.4}, "highest_hop": 8, "migration_barrier_eV": {"r²SCAN": 2.25, "PBEsol": 2.27, "RPBE": 2.06}}}], "result": {"in the perfect crystal": {"migration_barrier_eV": {"r²SCAN": 1.43, "PBEsol": 1.4, "RPBE": 1.27}}, "along [001]": {"migration_barrier_eV": {"r²SCAN": 2.06, "PBEsol": 1.98, "RPBE": 1.79}}, "along [1-30]": {"migration_barrier_eV": {"r²SCAN": 2.25, "PBEsol": 2.27, "RPBE": 2.06}}, "segregation_energy_eV_negative_if_bound": {"r²SCAN": -2.41, "PBEsol": -2.29, "RPBE": -2.0}, "easiest_top_over_the_lowest_state_in_the_perfect_crystal_eV": {"r²SCAN": -0.35, "PBEsol": -0.3, "RPBE": -0.21}, "easiest_direction_less_the_perfect_crystal_eV": {"r²SCAN": 0.63, "PBEsol": 0.58, "RPBE": 0.52}, "agreement": "The methods agree on the sign. In r²SCAN, PBEsol and RPBE the migration barrier is higher along the boundary. They span 0.11 eV, or 17% of the largest.", "with_the_segregation_energy_counted": {"about": "That difference plus the segregation energy is the change in the activation energy of the flux that this defect carries, while it's dilute and in equilibrium with the perfect crystal. A strongly bound one soon fills its sites, and then gains less. Another defect may carry more.", "easiest_direction_less_the_perfect_crystal_eV": {"r²SCAN": -1.78, "PBEsol": -1.71, "RPBE": -1.48}, "agreement": "The methods agree on the sign. In r²SCAN, PBEsol and RPBE that flux has a lower activation energy along the boundary. They span 0.30 eV, or 17% of the largest."}, "log10_rates": {"about": "The common logarithm of (kT/h) exp(−E/kT), per second, with that migration barrier as E. The prefactor is assumed, and entropies and correlation are left out, so it may be off by a few powers of ten. It's for a defect that is already there.", "at_100_C": {"easiest direction": {"r²SCAN": -14.9, "PBEsol": -13.9, "RPBE": -11.3, "spread": 3.6}, "perfect crystal": {"r²SCAN": -6.4, "PBEsol": -6.0, "RPBE": -4.3, "spread": 2.1}}, "at_400_C": {"easiest direction": {"r²SCAN": -2.3, "PBEsol": -1.7, "RPBE": -0.3, "spread": 2.0}, "perfect crystal": {"r²SCAN": 2.4, "PBEsol": 2.7, "RPBE": 3.6, "spread": 1.2}}}}, "structures": {"of": "Zn in place of Si, with one Si vacancy, at the boundary, relaxed in r²SCAN", "cell_A": [[10.6311, 0.0, 0.0], [0.0, 8.4046, 0.0], [0.0, 0.0, 24.8159]], "boundary_at_z_A": 12.41, "symbols": "Co Co Co Co Co Co Co Co Co Co Si Si Si Si Si Si Si Si Si Si Si Si Si Si Si Si Si Si Si Si Co Co Co Co Co Co Co Co Co Co Co Co Co Co Co Co Co Co Co Co Co Co Co Co Co Co Co Co Co Co Co Co Co Co Co Co Co Co Co Co Co Co Co Co Co Co Co Co Si Si Si Si Si Si Si Si Si Si Si Si Si Si Si Si Si Si Si Si Si Si Si Si Si Si Si Si Si Si Si Si Si Si Si Si Si Si Si Si Si Si Si Si Si Si Si Si Si Si Si Si Si Si Si Si Si Si Si Si Si Si Si Si Si Si Si Si Si Si Si Si Si Si Si Si Si Si Si Si Si Si Si Si Si Si Si Si Si Si Si Si Si Si Zn", "lowest_form_A": [[2.72, 0.79, 0.03], [8.02, 0.85, 0.06], [5.47, 6.51, 1.22], [7.83, 4.4, 1.83], [2.63, 4.32, 1.97], [8.08, 4.06, 22.85], [5.45, 6.57, 23.54], [0.08, 6.29, 23.7], [10.61, 3.74, 24.37], [4.04, 4.79, 24.64], [3.66, 7.07, 0.01], [0.06, 6.96, 0.96], [9.3, 2.71, 1.14], [1.3, 2.67, 1.15], [3.94, 2.69, 1.15], [6.72, 2.5, 1.17], [1.42, 0.26, 1.95], [9.24, 0.24, 1.96], [4.04, 0.05, 1.97], [6.64, 0.03, 1.98], [1.36, 8.12, 22.98], [9.35, 8.11, 22.99], [9.25, 2.19, 23.51], [1.4, 2.17, 23.52], [6.73, 2.35, 23.58], [3.94, 2.54, 23.59], [6.38, 4.64, 24.62], [8.87, 5.31, 24.75], [1.8, 5.15, 24.79], [7.25, 7.15, 24.79], [5.32, 1.78, 2.74], [10.61, 1.85, 2.81], [2.68, 7.73, 3.65], [8.0, 7.73, 3.68], [10.61, 5.21, 4.43], [5.32, 5.16, 4.61], [7.98, 2.68, 5.3], [2.67, 2.66, 5.34], [10.66, 0.14, 6.24], [5.32, 0.18, 6.29], [2.65, 6.0, 7.03], [8.01, 6.02, 7.02], [0.04, 3.51, 7.8], [5.35, 3.43, 8.04], [2.73, 0.98, 8.81], [7.92, 1.0, 8.78], [0.02, 6.95, 9.64], [5.35, 6.82, 9.59], [8.18, 4.43, 10.36], [2.59, 4.33, 10.47], [5.34, 0.97, 8.79], [10.61, 2.14, 11.29], [-0.03, 4.84, 11.73], [6.56, 3.52, 12.12], [7.8, 7.64, 12.46], [2.65, 7.54, 12.56], [4.92, 1.82, 13.44], [2.73, 3.95, 14.21], [7.96, 4.06, 14.33], [5.29, 6.61, 15.14], [-0.02, 6.56, 15.16], [7.9, 0.73, 15.98], [2.61, 0.68, 16.08], [-0.01, 3.21, 16.83], [5.3, 3.24, 16.91], [2.65, 5.74, 17.7], [7.94, 5.77, 17.72], [-0.03, 8.27, 18.54], [5.31, 8.26, 18.59], [7.96, 2.38, 19.41], [2.64, 2.37, 19.42], [10.6, 4.87, 20.2], [5.3, 4.89, 20.31], [8.02, 7.47, 21.15], [2.66, 7.44, 21.16], [10.62, 1.36, 21.95], [5.31, 1.63, 22.03], [2.45, 4.04, 22.77], [9.25, 6.01, 2.78], [1.38, 6.01, 2.82], [3.99, 5.96, 2.89], [6.67, 6.0, 3.01], [9.25, 3.54, 3.6], [6.62, 3.49, 3.66], [1.34, 3.51, 3.66], [3.99, 3.48, 3.67], [1.32, 0.99, 4.51], [4.01, 0.98, 4.52], [6.63, 0.98, 4.52], [9.34, 0.99, 4.53], [1.34, 6.87, 5.34], [3.99, 6.88, 5.38], [9.33, 6.89, 5.36], [6.65, 6.89, 5.38], [1.33, 4.36, 6.12], [9.32, 4.35, 6.14], [4.0, 4.31, 6.26], [6.65, 4.32, 6.26], [9.3, 1.83, 7.03], [1.38, 1.8, 7.07], [3.94, 1.86, 7.02], [6.72, 1.87, 7.0], [1.37, 7.73, 7.93], [9.31, 7.74, 7.9], [3.94, 7.64, 7.92], [6.71, 7.63, 7.87], [9.38, 5.23, 8.65], [1.33, 5.2, 8.7], [6.72, 5.15, 8.7], [3.97, 5.17, 8.72], [9.32, 2.7, 9.46], [3.89, 2.73, 9.6], [1.32, 2.68, 9.51], [6.69, 2.78, 9.87], [6.78, -0.07, 10.4], [9.36, 0.33, 10.52], [1.39, 0.32, 10.64], [1.52, 6.29, 11.11], [9.08, 6.35, 11.12], [3.94, 6.1, 11.19], [6.63, 5.84, 11.18], [4.17, 3.76, 12.21], [1.58, 3.37, 12.39], [8.87, 3.34, 12.35], [6.69, 1.3, 12.27], [10.59, 1.42, 13.34], [1.28, 5.72, 13.51], [9.3, 5.73, 13.51], [6.65, 5.72, 13.56], [3.89, 5.86, 13.59], [9.16, 8.18, 14.32], [1.39, 8.18, 14.37], [6.51, 8.36, 14.33], [3.94, 8.35, 14.33], [1.33, 2.38, 15.18], [9.24, 2.42, 15.19], [6.52, 2.44, 15.11], [3.92, 2.38, 15.36], [1.35, 4.88, 16.0], [3.97, 4.9, 16.04], [9.25, 4.9, 16.03], [6.63, 4.92, 16.05], [9.27, 7.44, 16.85], [6.6, 7.43, 16.88], [3.98, 7.43, 16.89], [1.29, 7.39, 16.88], [9.26, 1.54, 17.69], [6.62, 1.56, 17.72], [1.3, 1.54, 17.74], [3.98, 1.53, 17.76], [9.28, 4.05, 18.52], [1.32, 4.05, 18.53], [6.63, 4.08, 18.58], [3.98, 4.07, 18.6], [1.32, 6.58, 19.4], [9.29, 6.58, 19.4], [6.65, 6.59, 19.45], [3.97, 6.58, 19.44], [9.29, 0.7, 20.2], [1.33, 0.67, 20.23], [6.63, 0.72, 20.27], [4.0, 0.72, 20.29], [1.27, 3.16, 21.06], [9.32, 3.17, 21.07], [3.91, 3.24, 21.1], [6.69, 3.25, 21.1], [1.31, 5.74, 21.83], [6.72, 5.71, 21.88], [9.33, 5.73, 21.91], [3.96, 5.67, 22.04], [6.66, 8.32, 22.75], [4.02, 8.31, 22.77], [4.13, 0.43, 11.02]], "top_of_the_easiest_route_A": [[2.72, 0.79, 0.03], [8.02, 0.85, 0.06], [5.47, 6.51, 1.22], [7.83, 4.4, 1.83], [2.63, 4.32, 1.97], [8.08, 4.06, 22.85], [5.45, 6.57, 23.54], [0.08, 6.29, 23.7], [10.61, 3.74, 24.37], [4.04, 4.79, 24.64], [3.66, 7.07, 0.01], [0.06, 6.96, 0.96], [9.3, 2.71, 1.14], [1.3, 2.67, 1.15], [3.94, 2.69, 1.15], [6.72, 2.5, 1.17], [1.42, 0.26, 1.95], [9.24, 0.24, 1.96], [4.04, 0.05, 1.97], [6.64, 0.03, 1.98], [1.36, 8.12, 22.98], [9.35, 8.11, 22.99], [9.25, 2.19, 23.51], [1.4, 2.17, 23.52], [6.73, 2.35, 23.58], [3.94, 2.54, 23.59], [6.38, 4.64, 24.62], [8.87, 5.31, 24.75], [1.8, 5.15, 24.79], [7.25, 7.15, 24.79], [5.32, 1.77, 2.72], [10.61, 1.85, 2.8], [2.66, 7.71, 3.63], [8.0, 7.72, 3.67], [10.6, 5.18, 4.44], [5.3, 5.14, 4.56], [7.94, 2.66, 5.32], [2.67, 2.63, 5.34], [10.63, 0.13, 6.17], [5.3, 0.13, 6.2], [2.66, 6.0, 7.02], [7.97, 6.02, 7.02], [0.02, 3.5, 7.81], [5.31, 3.48, 7.94], [2.58, 0.92, 8.78], [7.95, 0.95, 8.75], [0.04, 7.03, 9.52], [5.31, 6.76, 9.61], [8.2, 4.26, 10.34], [2.55, 4.3, 10.48], [5.2, 1.83, 11.18], [10.47, 2.05, 11.34], [0.07, 4.61, 12.0], [6.53, 3.64, 12.18], [7.88, 7.4, 12.16], [2.63, 7.55, 12.44], [4.98, 2.19, 13.62], [2.78, 4.16, 14.28], [7.96, 4.02, 14.35], [5.45, 6.7, 15.12], [-0.11, 6.64, 15.18], [7.99, 0.68, 16.06], [2.62, 0.72, 16.07], [0.02, 3.27, 16.83], [5.31, 3.3, 16.94], [2.69, 5.82, 17.69], [7.96, 5.75, 17.78], [0.01, 8.29, 18.59], [5.32, 8.3, 18.61], [7.98, 2.39, 19.41], [2.66, 2.4, 19.43], [10.63, 4.89, 20.21], [5.31, 4.91, 20.32], [8.03, 7.48, 21.16], [2.67, 7.45, 21.17], [10.63, 1.37, 21.96], [5.31, 1.64, 22.04], [2.45, 4.04, 22.78], [9.26, 6.0, 2.78], [1.36, 5.99, 2.81], [3.98, 5.96, 2.88], [6.68, 6.0, 3.0], [9.23, 3.52, 3.61], [6.61, 3.48, 3.65], [1.35, 3.5, 3.66], [3.98, 3.46, 3.67], [1.32, 0.98, 4.49], [4.0, 0.97, 4.49], [6.62, 0.97, 4.5], [9.31, 1.0, 4.5], [1.33, 6.85, 5.32], [3.98, 6.85, 5.34], [9.3, 6.86, 5.34], [6.64, 6.86, 5.37], [1.33, 4.34, 6.13], [9.29, 4.34, 6.14], [3.98, 4.29, 6.22], [6.63, 4.31, 6.23], [9.28, 1.81, 7.0], [1.33, 1.8, 7.02], [3.96, 1.79, 7.08], [6.63, 1.81, 7.05], [1.35, 7.68, 7.78], [9.27, 7.72, 7.84], [3.98, 7.68, 7.88], [6.62, 7.67, 7.91], [9.36, 5.22, 8.64], [1.32, 5.19, 8.68], [6.71, 5.12, 8.68], [3.92, 5.13, 8.72], [9.33, 2.59, 9.41], [3.91, 2.65, 9.54], [1.27, 2.65, 9.56], [6.65, 2.69, 9.68], [3.98, 0.08, 10.37], [6.62, 0.1, 10.44], [9.25, 0.2, 10.54], [1.27, 0.27, 10.62], [1.38, 6.18, 11.08], [9.3, 6.11, 11.02], [3.9, 6.05, 11.16], [6.67, 5.76, 11.11], [4.19, 3.85, 12.22], [1.73, 3.04, 12.42], [8.8, 3.31, 12.38], [3.36, 1.26, 12.41], [10.56, 1.4, 13.45], [1.3, 5.8, 13.55], [9.31, 5.7, 13.51], [6.66, 5.65, 13.51], [3.96, 6.01, 13.59], [7.98, 7.78, 14.33], [1.42, 8.21, 14.35], [4.1, 8.49, 14.4], [1.39, 2.5, 15.2], [9.27, 2.4, 15.22], [6.62, 2.39, 15.25], [3.87, 2.48, 15.44], [1.34, 4.98, 16.01], [4.06, 5.02, 16.05], [9.25, 4.91, 16.04], [6.67, 4.92, 16.07], [9.29, 7.42, 16.96], [6.64, 7.44, 16.95], [4.04, 7.49, 16.88], [1.29, 7.45, 16.88], [9.32, 1.57, 17.71], [6.64, 1.57, 17.73], [1.32, 1.58, 17.75], [3.98, 1.57, 17.78], [9.3, 4.06, 18.54], [1.36, 4.1, 18.53], [6.65, 4.09, 18.62], [3.97, 4.12, 18.61], [1.35, 6.6, 19.42], [9.31, 6.6, 19.43], [6.65, 6.61, 19.48], [3.99, 6.61, 19.46], [9.3, 0.71, 20.23], [1.36, 0.69, 20.25], [6.64, 0.73, 20.29], [4.0, 0.74, 20.3], [1.28, 3.17, 21.07], [9.33, 3.18, 21.08], [3.92, 3.26, 21.11], [6.69, 3.25, 21.11], [1.33, 5.76, 21.85], [6.73, 5.72, 21.9], [9.33, 5.73, 21.91], [3.96, 5.67, 22.05], [6.66, 8.32, 22.75], [4.03, 8.32, 22.78], [6.98, 9.58, 12.82]]}, "notes_on_the_results": {"doubts": ["For Zn in place of Si, with one Si vacancy, in the perfect crystal: the final single point at its highest point in any direction is magnetic, which lowers it by 0.06 eV in r²SCAN, and it wasn't relaxed in that state."]}, "run_times": ["search for forms and paths on the learned potential PET-MAD, 2 runs (95 to 173 atoms): 30 to 13,331 s each on 16 vCPUs (AMD EPYC 9755).", "r²SCAN relaxations of forms, paths and saddles in the DFT code, 28 runs (95 to 173 atoms): 13 to 181 s each on one H100.", "force constants on the learned potential PET-MAD, from which DFT's optimiser starts, 24 runs (95 to 173 atoms): 53 to 620 s each on 8 vCPUs (AMD EPYC 9755).", "search for forms and paths on the learned potential PET-MAD, 15 runs (95 to 173 atoms): 1 to 4,338 s each on 8 vCPUs (AMD EPYC 9755).", "r²SCAN single point, with a search for lower electronic states, in the DFT code, 16 runs (95 to 173 atoms): 46 to 117 s each on one H100.", "PBEsol stresses of the perfect crystal, for its lattice, in the DFT code (3 atoms): 6 s on 16 vCPUs (AMD EPYC).", "PBEsol single point, with a search for lower electronic states, in the DFT code, 5 runs (173 atoms): 21 to 26 s each on one H100.", "RPBE stresses of the perfect crystal, for its lattice, in the DFT code (3 atoms): 6 s on 16 vCPUs (AMD EPYC).", "RPBE single point, with a search for lower electronic states, in the DFT code, 5 runs (173 atoms): 21 to 26 s each on one H100.", "r²SCAN single point, with a search for lower electronic states, in the DFT code (174 atoms): 42 s on one H200.", "PBEsol single point, with a search for lower electronic states, in the DFT code (174 atoms): 25 s on one H200.", "RPBE single point, with a search for lower electronic states, in the DFT code (174 atoms): 19 s on one H200.", "r²SCAN relaxations of forms, paths and saddles in the DFT code, 7 runs (95 atoms): 263 to 853 s each on 8 vCPUs (AMD EPYC 9755).", "r²SCAN single point, with a search for lower electronic states, in the DFT code, 7 runs (95 to 96 atoms): 340 to 1,451 s each on 8 vCPUs (AMD EPYC, AMD EPYC 9755).", "r²SCAN single point, with a search for lower electronic states, in the DFT code, in which at least one calculation stopped for want of memory (95 atoms): 1,203 s on 8 vCPUs (AMD EPYC 9755).", "PBEsol single point, with a search for lower electronic states, in the DFT code, 4 runs (95 to 96 atoms): 149 to 361 s each on 8 vCPUs (AMD EPYC, AMD EPYC 9755).", "RPBE single point, with a search for lower electronic states, in the DFT code, 4 runs (95 to 96 atoms): 137 to 434 s each on 8 vCPUs (AMD EPYC, AMD EPYC 9755)."]}